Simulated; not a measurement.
{"formula": "K4CrO4(NO3)2", "space_group": "P2_1/c", "property": "electric field gradients and quadrupole couplings", "method": {"name": "r²SCAN", "program": "dft", "known_error": "In our tests on 74 crystals, 83 quadrupole couplings of various elements lay typically 10% from the measured ones, and within 25% four times in five, though small ones can be far off."}, "notes": ["The gradients are for atoms at rest. Vzz is the tensor's principal value of largest size. A coupling is the size of eQVzz/h, for the isotope's tabulated quadrupole moment Q (Stone, IAEA, INDC(NDS)-0833, 2021). A site's number counts its element's sites in the structure's order.", "The remaining notes are on the crystal's structure and ground state.", "In a chromate or an alkali metal's vanadate, the gap in r²SCAN can be too wide, as four were by 15 to 23% in our tests."], "caution": "Some of these results are doubtful; see the notes after them.", "structure": {"cell": {"a": 10.083, "b": 11.1, "c": 9.745, "beta": 106.08}, "sites": [["K", "4e", 0.0781, 0.1273, 0.1076], ["K", "4e", 0.0957, 0.6264, 0.1126], ["K", "4e", 0.358, 0.1227, 0.5344], ["K", "4e", 0.3623, 0.6164, 0.5318], ["Cr", "4e", 0.2052, 0.6158, 0.8089], ["N", "4e", 0.1488, 0.1285, 0.7969], ["N", "4e", 0.4946, 0.1427, 0.2292], ["O", "4e", 0.1407, 0.6172, 0.6347], ["O", "4e", 0.1406, 0.501, 0.8755], ["O", "4e", 0.1434, 0.2265, 0.8588], ["O", "4e", 0.1488, 0.1279, 0.6681], ["O", "4e", 0.1526, 0.0311, 0.8625], ["O", "4e", 0.1631, 0.7415, 0.875], ["O", "4e", 0.373, 0.6009, 0.846], ["O", "4e", 0.3927, 0.5881, 0.2304], ["O", "4e", 0.4191, 0.1278, 0.1034], ["O", "4e", 0.4561, 0.2129, 0.3109]], "relaxed_in": "r²SCAN", "starting_structure": "a measured one from the Crystallography Open Database"}, "values": {"sites": {"K1": {"Vzz_1e21_V_per_m2": 1.4, "asymmetry": 0.73, "isotope": "39K", "quadrupole_coupling_size_MHz": 2.04, "highest_NQR_line_MHz": 1.11}, "K2": {"Vzz_1e21_V_per_m2": 1.25, "asymmetry": 0.61, "isotope": "39K", "quadrupole_coupling_size_MHz": 1.83, "highest_NQR_line_MHz": 0.969}, "K3": {"Vzz_1e21_V_per_m2": -1.98, "asymmetry": 0.18, "isotope": "39K", "quadrupole_coupling_size_MHz": 2.88, "highest_NQR_line_MHz": 1.45}, "K4": {"Vzz_1e21_V_per_m2": -1.06, "asymmetry": 0.32, "isotope": "39K", "quadrupole_coupling_size_MHz": 1.54, "highest_NQR_line_MHz": 0.785}, "Cr": {"Vzz_1e21_V_per_m2": -0.86, "asymmetry": 0.35, "isotope": "53Cr", "quadrupole_coupling_size_MHz": 3.14, "highest_NQR_line_MHz": 1.6}, "N1": {"Vzz_1e21_V_per_m2": -0.22, "asymmetry": 0.36, "Vzz_axis": "at 87° to its shortest bond (to O)", "isotope": "14N", "quadrupole_coupling_size_MHz": 0.108, "highest_NQR_line_MHz": 0.091}, "N2": {"Vzz_1e21_V_per_m2": 0.027, "asymmetry": 0.99, "isotope": "14N", "quadrupole_coupling_size_MHz": 0.013, "highest_NQR_line_MHz": 0.013}, "O1": {"Vzz_1e21_V_per_m2": 3.2, "asymmetry": 0.4, "isotope": "17O", "quadrupole_coupling_size_MHz": 1.98, "highest_NQR_line_MHz": 0.577}, "O2": {"Vzz_1e21_V_per_m2": 3.24, "asymmetry": 0.38, "isotope": "17O", "quadrupole_coupling_size_MHz": 2.0, "highest_NQR_line_MHz": 0.585}, "O3": {"Vzz_1e21_V_per_m2": 21.6, "asymmetry": 0.85, "isotope": "17O", "quadrupole_coupling_size_MHz": 13.4, "highest_NQR_line_MHz": 3.63}, "O4": {"Vzz_1e21_V_per_m2": 21.7, "asymmetry": 0.83, "isotope": "17O", "quadrupole_coupling_size_MHz": 13.5, "highest_NQR_line_MHz": 3.66}, "O5": {"Vzz_1e21_V_per_m2": 21.5, "asymmetry": 0.87, "isotope": "17O", "quadrupole_coupling_size_MHz": 13.3, "highest_NQR_line_MHz": 3.6}, "O6": {"Vzz_1e21_V_per_m2": 3.11, "asymmetry": 0.35, "isotope": "17O", "quadrupole_coupling_size_MHz": 1.93, "highest_NQR_line_MHz": 0.565}, "O7": {"Vzz_1e21_V_per_m2": 2.83, "asymmetry": 0.11, "isotope": "17O", "quadrupole_coupling_size_MHz": 1.75, "highest_NQR_line_MHz": 0.524}, "O8": {"Vzz_1e21_V_per_m2": 21.5, "asymmetry": 0.9, "isotope": "17O", "quadrupole_coupling_size_MHz": 13.3, "highest_NQR_line_MHz": 3.59}, "O9": {"Vzz_1e21_V_per_m2": 21.9, "asymmetry": 0.83, "isotope": "17O", "quadrupole_coupling_size_MHz": 13.6, "highest_NQR_line_MHz": 3.7}, "O10": {"Vzz_1e21_V_per_m2": 21.6, "asymmetry": 0.9, "isotope": "17O", "quadrupole_coupling_size_MHz": 13.4, "highest_NQR_line_MHz": 3.6}}}, "ground_state": {"method": "r²SCAN", "program": "dft", "energy_above_hull_meV_per_atom": 0, "magnetic_order": "none"}, "notes_on_the_results": {"notes": ["By Löwdin's projections, N1's p orbital along the axis of Vzz holds 1.15 electrons, and the two across it 0.98 each on average; N2's p orbital along the axis of Vzz holds 1.13 electrons, and the two across it 1.00 each on average. These counts move charge from anions to cations, so they compare only between sites with like neighbours, and to about 0.03 electron. In our tests an imbalance of under 0.2 electron followed the gradient poorly.", "Where the asymmetry is near 1, Vzz's sign and axis say little."]}, "run_times": {"this_property": ["r²SCAN single point with electric field gradients (68 atoms, 40 k-points): 39 s on 16 vCPUs (AMD EPYC).", "r²SCAN single point (68 atoms, 40 k-points): 65 s on 16 vCPUs (AMD EPYC).", "Together these used 28 vCPU-minutes."]}}